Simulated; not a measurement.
{"formula": "Ti3Nb2In", "space_group": "P4/mmm", "property": "plasma frequency and Fermi velocity", "method": {"name": "r²SCAN", "program": "The DFT code and BoltzTraP2 26.3.1", "known_error": "In our tests on 28 metals, its plasma frequencies missed the measured ones by 13% in the median and were mostly too high, most of all in the magnets Fe and FeSn, at 1.7 and 2.6 times the measured."}, "notes": ["BoltzTraP2 interpolated the bands from 243 irreducible k-points. The sums over the Fermi surface are at 300 K, without spin–orbit coupling. The plasma frequency is Drude's, unscreened. All electrons are taken to have one mean free path λ, which isn't calculated. Correlations that make electrons heavier are left out.", "These are the figures of the magnetic order that is given, and can change much with that order.", "The remaining notes are on the crystal's structure and ground state.", "r²SCAN can give a metal moments that are too large, or that the real one lacks, and can choose the wrong order."], "structure": {"cell": {"a": 3.345, "c": 9.814}, "sites": [["Ti", "1a", 0, 0, 0], ["Ti", "2g", 0, 0, 0.3175], ["Nb", "2h", 0.5, 0.5, 0.1647], ["In", "1d", 0.5, 0.5, 0.5]], "relaxed_in": "r²SCAN", "starting_structure": "a calculated one from the Alexandria database"}, "values": {"plasma_frequency_eV": 3.38, "rms_fermi_velocity_1e5_m_per_s": 3.48, "resistivity_times_mean_free_path_1e-16_ohm_m2": 16.0, "lowest_plasma_frequency_eV": 1.84, "highest_plasma_frequency_eV": 3.93, "resistivity_times_mean_free_path_along_best_axis_1e-16_ohm_m2": 12.1, "resistivity_times_mean_free_path_along_worst_axis_1e-16_ohm_m2": 43.5}, "ground_state": {"method": "r²SCAN", "program": "dft", "energy_above_hull_meV_per_atom": 39, "magnetic_order": "antiferromagnetic"}, "notes_on_the_results": {"notes": ["The plasma frequency is 3.93 eV in the ab plane and 1.84 along c, with a root mean square of 3.38. On their own k-mesh, these sums have 0.66 states per eV and atom at the Fermi level.", "The resistivity times λ is 12.1 × 10⁻¹⁶ Ω m² in the ab plane and 43.5 along c, with a harmonic mean of 16.0."]}, "run_times": {"this_property": ["r²SCAN single point with band energies, 5 runs (12 atoms, 512 k-points, spin-polarised): from 22 s (bands at 50 k-points) to 56 s (bands at 320 k-points) on 16 vCPUs (AMD EPYC), summing to 3.2 min.", "BoltzTraP2, band interpolation and Boltzmann transport, 3 runs (12 atoms, 22 bands): from 5 s (105 irreducible k-points) to 6 s (243 irreducible k-points) on 4 vCPUs (AMD EPYC), summing to 17 s.", "Together these used 53 vCPU-minutes."]}}